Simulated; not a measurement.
{"material": "amorphous SiO₂/largely crystalline HfO₂ with an oxide layer of 50% Ba and 50% Tl", "family": "dipole layers between amorphous silica and largely crystalline hafnia", "design": {"dopant": "Tl", "codopant": "Ba", "share": 50}, "added_cations_1e14_per_cm2": {"Ba": 3.63, "Tl": 3.63}, "method": "Learned potentials made this structure. NEP89 quenched the two films, and PET-MAD relaxed them, and then, with every mass set to 25 u, melted the middle of the stack at 5000 K, held it at 3200 K for 4.5 ps, cooled it to 1400 K in 9 ps and then to 100 K, and relaxed it. r²SCAN at 500 eV (PAW, Γ point, dipole correction) then relaxed it for up to 12 steps, towards 0.12 eV/Å. Atoms tagged 0 stayed where the potentials put them, and those tagged 2 moved as one body. The undoped stacks' and crystalline oxides' values were calculated beforehand in the DFT code, with the same PAW files. A threshold shift is the vacuum step of a blank, which is the same stack with a layer of HfO₂, less this stack's.", "check_against_measurements": "This method missed its check: for six elements, differences between mean shifts were 0.32 V off, where 0.25 was allowed and predicting no change gives 0.44. That supports a large change's direction, and not its size. The other quantities are unchecked. No measured shift was compared for Ba. No measured shift was compared for Tl.", "limits": "There is no silicon channel, gate metal or fixed charge, and the layer was put at the interface by hand. The potentials have no explicit long-range electrostatics. PET-MAD's energies favour large dipoles more than r²SCAN's do, so it probably exaggerates differences between layers. The slab's free faces can set its gap. The melt's height is fixed by an assumed volume for each oxide, which the added thickness mostly repeats.", "note": "This is one small glass. Its step scatters from glass to glass by 0.6 to 1.2 V, depending on the layer, so only the mean of many is a prediction. A state's shares are as the DFT code divides it among the atoms, and another division would give other shares.", "zero_of_the_shifts": "The blank only adds HfO₂ to HfO₂, which should shift nothing, yet its vacuum step lies 0.26 ± 0.05 V from that of the stack with no layer, for an unknown cause. So the zero of these shifts is unsure by about that much, and those from the blank were mostly more negative than the measured ones.", "threshold_shift_of_all_cells_V": {"mean": -1.198, "standard_error": 0.087, "cells": 123, "mean_from_the_stack_with_no_layer": -0.944}, "r2SCAN": {"vacuum_step_hafnia_less_silica_eV": 1.032, "slab_gap_eV": 2.968, "highest_filled_state_shares": {"O": 0.93, "Si": 0.0, "Hf": 0.06, "Tl": 0.01, "Ba": 0.0}, "lowest_empty_state_shares": {"O": 0.62, "Si": 0.34, "Hf": 0.0, "Tl": 0.03, "Ba": 0.01}, "threshold_shift_V": -1.486, "largest_force_left_eV_per_angstrom": 0.098, "dopants": {"Ba": {"effective_coordination_number": 4.8, "oxygen_bond_angstrom": 2.657, "share_of_its_oxygens_on_Si": 0.44, "share_of_its_oxygens_on_Hf": 0.61}, "Tl": {"effective_coordination_number": 3.56, "oxygen_bond_angstrom": 2.617, "share_of_its_oxygens_on_Si": 0.64, "share_of_its_oxygens_on_Hf": 0.5}}, "Si_O_Si_bridges": 42, "oxygens_on_one_Si": 11, "O_O_bonds": 0}, "structure_from_the_learned_potentials": {"cell_angstrom": [10.5, 10.5, 30.0], "elements": "O O Si Si Si O O O Si O O Si O O Si O Si O Si Si O O O O O Si O Si O O O O Si O Si Si O O Si O O O O Si O O O O O O Si O O Si O O O O O O Si O Si O Si Si O O O Si Si O O O O O O O Hf O O Hf O Hf O Hf Hf O Hf O Hf Hf O O Hf O O O Hf O O O O O O Hf O O Hf O O Hf O O Hf O Hf O Hf O Hf Hf Hf O Hf O Hf O O O Hf O O O O O O O O O Hf O O Hf Tl Tl O O O Tl O Ba Ba Ba Tl O O Ba", "tags": "11100011100110011011101000011110000000100010011110101111001111101011100022111121112122111221121122212221122111211111211112212211121212112211111211111111111111", "positions_angstrom": [[6.014, 8.608, 10.22], [9.453, 0.617, 10.909], [0.786, 6.425, 11.352], [5.177, 0.056, 7.058], [10.236, 8.836, 7.444], [8.065, 0.122, 8.757], [2.001, 3.146, 13.701], [2.08, 6.128, 15.979], [6.81, 0.795, 13.679], [1.141, 4.42, 7.837], [4.697, 5.555, 5.877], [0.694, 3.858, 13.088], [10.321, 2.791, 12.135], [2.021, 5.082, 5.473], [1.091, 3.98, 6.271], [3.106, 9.918, 13.542], [4.333, 9.551, 12.632], [6.965, 6.523, 7.021], [9.022, 9.941, 9.888], [4.835, 4.657, 9.686], [1.226, 6.274, 9.748], [5.476, 10.496, 8.621], [8.015, 6.789, 9.397], [4.266, 1.364, 6.659], [8.49, 2.088, 7.028], [3.159, 6.142, 6.003], [2.283, 10.496, 5.687], [5.525, 10.168, 10.165], [1.262, 5.033, 12.071], [0.146, 2.347, 9.501], [5.042, 6.071, 10.475], [9.384, 10.019, 6.648], [2.674, 8.983, 6.201], [4.204, 9.258, 6.778], [2.622, 1.268, 6.671], [8.585, 3.684, 6.684], [8.774, 4.814, 7.865], [2.877, 6.382, 7.59], [1.406, 1.331, 9.592], [6.706, 0.15, 6.452], [2.934, 7.616, 5.319], [1.292, 8.655, 7.032], [5.513, 3.437, 10.57], [8.154, 0.487, 7.179], [1.854, 2.555, 6.092], [8.615, 8.799, 10.956], [3.224, 4.53, 9.444], [5.796, 10.078, 13.222], [6.492, 0.848, 10.703], [9.471, 7.399, 7.251], [6.647, 2.393, 11.152], [7.084, 4.106, 6.094], [7.091, 6.915, 11.869], [9.61, 2.248, 10.822], [6.239, 1.318, 15.126], [4.675, 7.927, 12.377], [10.009, 3.853, 5.838], [5.543, 4.683, 8.241], [7.732, 3.717, 18.313], [9.631, 6.326, 11.403], [8.396, 7.183, 10.904], [6.581, 2.234, 12.775], [3.604, 6.687, 16.373], [2.164, 1.002, 8.231], [5.647, 7.372, 11.208], [2.068, 5.464, 8.654], [1.731, 0.677, 10.925], [4.228, 10.191, 11.116], [8.13, 2.889, 10.628], [8.352, 6.4, 7.883], [6.032, 5.204, 6.767], [10.206, 9.215, 9.024], [9.378, 3.39, 23.036], [1.872, 10.251, 22.418], [10.204, 1.876, 21.095], [7.365, 6.583, 19.268], [2.573, 3.597, 18.972], [4.208, 5.526, 17.431], [3.314, 8.651, 22.866], [0.07, 8.766, 16.627], [5.335, 9.516, 20.066], [0.959, 7.193, 17.263], [9.956, 8.735, 24.681], [5.979, 3.651, 21.83], [1.902, 1.656, 24.342], [3.083, 1.615, 22.68], [5.966, 4.341, 17.521], [4.882, 5.725, 21.605], [5.938, 0.535, 16.963], [4.132, 3.433, 22.832], [8.689, 1.472, 22.832], [0.626, 0.01, 20.614], [10.438, 8.607, 20.333], [6.813, 4.807, 23.577], [6.098, 0.091, 21.703], [5.135, 3.985, 19.623], [9.769, 7.085, 22.795], [7.215, 7.798, 24.607], [5.94, 6.671, 23.656], [1.937, 10.008, 19.137], [9.883, 10.226, 22.541], [1.507, 3.607, 22.543], [1.983, 8.703, 24.496], [6.77, 2.216, 22.866], [4.512, 6.821, 15.101], [0.629, 6.977, 24.256], [1.726, 6.867, 22.557], [2.312, 1.736, 20.703], [6.221, 7.617, 20.65], [2.328, 5.163, 20.92], [1.895, 5.082, 24.566], [4.001, 2.168, 19.222], [3.167, 8.079, 17.16], [10.014, 0.505, 18.921], [8.706, 1.949, 19.31], [6.758, 4.896, 15.872], [8.722, 5.295, 22.797], [4.705, 7.198, 19.303], [1.06, 3.45, 20.469], [4.227, 0.378, 18.171], [0.976, 7.028, 20.716], [3.026, 5.228, 22.857], [0.514, 3.439, 24.237], [7.592, 9.039, 21.068], [8.385, 8.594, 23.202], [9.898, 1.474, 24.524], [3.645, 8.986, 19.039], [10.203, 5.376, 20.858], [7.672, 1.193, 20.78], [7.382, 10.388, 23.2], [3.752, 5.488, 19.566], [9.919, 5.265, 24.577], [10.208, 4.368, 14.235], [5.399, 8.443, 22.419], [7.779, 4.342, 21.05], [1.944, 6.716, 18.98], [3.944, 6.818, 23.918], [4.31, 0.075, 23.104], [10.135, 3.476, 19.04], [7.412, 6.844, 22.206], [8.776, 5.167, 19.321], [2.864, 8.292, 20.924], [4.948, 1.772, 20.956], [0.69, 10.324, 24.13], [1.073, 0.328, 17.012], [3.406, 1.496, 14.824], [8.343, 0.433, 13.783], [5.098, 2.594, 17.407], [1.262, 7.75, 12.029], [1.303, 3.762, 16.3], [6.394, 9.187, 16.686], [8.488, 8.915, 18.372], [8.393, 3.059, 15.251], [0.545, 9.911, 12.972], [3.796, 5.058, 13.291], [7.601, 1.035, 17.844], [9.86, 6.269, 17.968], [6.823, 7.454, 14.85]]}, "structure_after_r2SCAN": {"cell_angstrom": [10.5, 10.5, 30.0], "elements": "O O Si Si Si O O O Si O O Si O O Si O Si O Si Si O O O O O Si O Si O O O O Si O Si Si O O Si O O O O Si O O O O O O Si O O Si O O O O O O Si O Si O Si Si O O O Si Si O O O O O O O Hf O O Hf O Hf O Hf Hf O Hf O Hf Hf O O Hf O O O Hf O O O O O O Hf O O Hf O O Hf O O Hf O Hf O Hf O Hf Hf Hf O Hf O Hf O O O Hf O O O O O O O O O Hf O O Hf Tl Tl O O O Tl O Ba Ba Ba Tl O O Ba", "tags": "11100011100110011011101000011110000000100010011110101111001111101011100022111121112122111221121122212221122111211111211112212211121212112211111211111111111111", "positions_angstrom": [[5.987, 8.603, 10.19], [9.5, 0.639, 10.897], [0.79, 6.499, 11.335], [5.177, 0.056, 7.058], [10.236, 8.836, 7.444], [8.065, 0.122, 8.757], [1.899, 3.238, 13.764], [2.055, 6.322, 15.945], [6.839, 0.874, 13.683], [1.141, 4.42, 7.837], [4.697, 5.555, 5.877], [0.636, 3.965, 13.088], [10.334, 2.887, 12.076], [2.021, 5.082, 5.473], [1.091, 3.98, 6.271], [3.175, 9.984, 13.582], [4.387, 9.602, 12.663], [6.965, 6.523, 7.021], [9.035, 9.96, 9.892], [4.829, 4.666, 9.688], [1.231, 6.292, 9.732], [5.476, 10.496, 8.621], [8.013, 6.807, 9.386], [4.266, 1.364, 6.659], [8.49, 2.088, 7.028], [3.159, 6.142, 6.003], [2.283, 10.496, 5.687], [5.531, 10.173, 10.171], [1.27, 5.136, 12.096], [0.136, 2.36, 9.462], [5.015, 6.082, 10.476], [9.384, 10.019, 6.648], [2.674, 8.983, 6.201], [4.204, 9.258, 6.778], [2.622, 1.268, 6.671], [8.585, 3.684, 6.684], [8.774, 4.814, 7.865], [2.877, 6.382, 7.59], [1.433, 1.403, 9.597], [6.706, 0.15, 6.452], [2.934, 7.616, 5.319], [1.292, 8.655, 7.032], [5.51, 3.436, 10.54], [8.154, 0.487, 7.179], [1.854, 2.555, 6.092], [8.585, 8.831, 10.948], [3.222, 4.523, 9.426], [5.869, 10.117, 13.213], [6.512, 0.855, 10.678], [9.471, 7.399, 7.251], [6.647, 2.4, 11.129], [7.084, 4.106, 6.094], [7.081, 6.92, 11.843], [9.618, 2.276, 10.805], [6.243, 1.403, 15.109], [4.696, 7.972, 12.386], [10.009, 3.853, 5.838], [5.543, 4.683, 8.241], [7.738, 3.921, 18.277], [9.638, 6.374, 11.378], [8.387, 7.213, 10.897], [6.568, 2.276, 12.744], [3.583, 6.874, 16.349], [2.164, 1.002, 8.231], [5.632, 7.385, 11.207], [2.068, 5.464, 8.654], [1.816, 0.846, 10.956], [4.25, 10.22, 11.135], [8.128, 2.885, 10.589], [8.352, 6.4, 7.883], [6.032, 5.204, 6.767], [10.206, 9.215, 9.024], [9.386, 3.596, 23.016], [1.88, 10.457, 22.397], [10.208, 2.09, 21.074], [7.356, 6.77, 19.238], [2.564, 3.796, 18.932], [4.19, 5.713, 17.398], [3.322, 8.857, 22.846], [0.093, 8.984, 16.596], [5.333, 9.71, 20.047], [0.967, 7.409, 17.246], [9.964, 8.941, 24.661], [5.991, 3.846, 21.83], [1.911, 1.862, 24.322], [3.092, 1.821, 22.659], [5.951, 4.53, 17.522], [4.894, 5.94, 21.582], [5.944, 0.692, 16.985], [4.14, 3.639, 22.812], [8.697, 1.678, 22.811], [0.634, 0.22, 20.607], [10.455, 8.818, 20.318], [6.821, 5.013, 23.556], [6.099, 0.28, 21.691], [5.122, 4.179, 19.593], [9.777, 7.291, 22.775], [7.223, 8.004, 24.587], [5.948, 6.877, 23.636], [1.934, 10.2, 19.101], [9.891, 10.432, 22.521], [1.515, 3.813, 22.522], [1.992, 8.909, 24.476], [6.782, 2.426, 22.86], [4.49, 6.987, 15.068], [0.637, 7.183, 24.236], [1.734, 7.073, 22.537], [2.317, 1.942, 20.671], [6.214, 7.81, 20.632], [2.328, 5.37, 20.895], [1.903, 5.288, 24.545], [3.997, 2.364, 19.216], [3.169, 8.268, 17.126], [10.015, 0.716, 18.913], [8.704, 2.16, 19.308], [6.739, 5.062, 15.858], [8.73, 5.501, 22.777], [4.708, 7.394, 19.266], [1.06, 3.663, 20.453], [4.229, 0.571, 18.162], [0.981, 7.232, 20.704], [3.034, 5.434, 22.837], [0.522, 3.645, 24.216], [7.594, 9.235, 21.038], [8.393, 8.8, 23.182], [9.906, 1.68, 24.504], [3.654, 9.176, 19.026], [10.204, 5.583, 20.834], [7.67, 1.395, 20.764], [7.39, 10.594, 23.18], [3.747, 5.695, 19.544], [9.927, 5.471, 24.557], [10.082, 4.493, 14.158], [5.407, 8.649, 22.399], [7.788, 4.534, 21.016], [1.95, 6.929, 18.959], [3.952, 7.024, 23.897], [4.318, 0.281, 23.084], [10.14, 3.684, 19.014], [7.415, 7.046, 22.182], [8.772, 5.368, 19.309], [2.874, 8.491, 20.902], [4.947, 1.961, 20.938], [0.698, 10.53, 24.11], [1.074, 0.548, 17.036], [3.396, 1.655, 14.852], [8.382, 0.561, 13.773], [5.112, 2.778, 17.372], [1.242, 7.864, 11.942], [1.244, 3.969, 16.424], [6.401, 9.349, 16.712], [8.516, 9.115, 18.381], [8.376, 3.178, 15.351], [0.631, 10.017, 13.008], [3.802, 5.114, 13.42], [7.604, 1.236, 17.833], [9.872, 6.487, 17.961], [6.826, 7.588, 14.915]]}, "run_times": ["melt and quench of 2 cells with the learned potential PET-MAD, 64 runs (158 atoms): 1,939 to 5,186 s each on 4 vCPUs (AMD EPYC, Intel Xeon).", "r²SCAN relaxation, 123 runs (158 atoms): 122 to 1,612 s each on 16 vCPUs (AMD EPYC, Intel Xeon).", "HSE06 single point, 4 runs (158 atoms): 371 to 1,193 s each on 16 vCPUs (AMD EPYC, Intel Xeon)."]}